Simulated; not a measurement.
{"formula": "Hf4TaRu5", "space_group": "P4/mmm", "property": "relaxed structure and formation energy", "method": {"name": "r²SCAN", "program": "our DFT code", "known_error": "On alloys and other crystals with few anions or none in our tests, it missed measured formation enthalpies by 0.05 eV per atom and volumes by 1.5% on average. Its competing phases and elements may have used any of our builds. Put on one zero, their energies agreed within 0.13 meV per atom in nine of ten, but about one magnetic run in fifty ended in another state."}, "notes": ["A learned potential took the relaxation's first steps, and DFT finished it. No distortion of lower symmetry was looked for, except any that an order of spins or orbitals brings, so the crystal may be unstable against one.", "The values with spin–orbit coupling rest on a further run, with no atom moved. All the others leave it out. In our tests on six compounds, our DFT code and VASP differed by 0.01 eV per atom on average in the coupling's effect on the formation energy.", "The hull is built from a list of measured and predicted phases of these elements, in the same method. Most of those were relaxed by a learned potential and then loosely by DFT, which in a few left the potential's cell as it was.", "In our tests the cohesive energies of 22 transition metals missed by 0.4 eV per atom on average, and a compound carries its elements' errors in proportion.", "The states at the Fermi level are averaged over about 0.1 eV.", "A label such as Hf1 counts that element's sites, in the structure's order.", "The formation energy is relative to hcp Hf, bcc Ta and hcp Ru.", "Our list of phases has no other structure of this formula, so none was compared."], "structure": {"cell": {"a": 3.214, "c": 16.064}, "sites": [["Hf", "2g", 0, 0, 0.1986], ["Hf", "2g", 0, 0, 0.3994], ["Ta", "1a", 0, 0, 0], ["Ru", "1d", 0.5, 0.5, 0.5], ["Ru", "2h", 0.5, 0.5, 0.0956], ["Ru", "2h", 0.5, 0.5, 0.2979]], "relaxed_in": "r²SCAN", "before_relaxation": {"source": "a calculated one from the Alexandria database", "space_group": "P4/mmm", "cell": {"a": 3.231, "c": 16.103}, "sites": [["Hf", "2g", 0, 0, 0.1981], ["Hf", "2g", 0, 0, 0.3992], ["Ta", "1a", 0, 0, 0], ["Ru", "1d", 0.5, 0.5, 0.5], ["Ru", "2h", 0.5, 0.5, 0.0958], ["Ru", "2h", 0.5, 0.5, 0.2982]]}}, "values": {"formation_energy_eV_per_atom": -0.76, "energy_above_hull_meV_per_atom": 17, "cohesive_energy_eV_per_atom": 7.25, "band_gap_eV": 0.0, "states_at_fermi_level_per_eV_per_atom": 0.38, "unenhanced_sommerfeld_coefficient_mJ_per_K2_per_mol_of_atoms": 0.89, "density_g_per_cm3": 14.01, "volume_Å3_per_atom": 16.6, "magnetic_order": "none", "formation_energy_with_spin_orbit_eV_per_atom": -0.77, "band_gap_with_spin_orbit_eV": 0.0, "states_at_fermi_level_with_spin_orbit_per_eV_per_atom": 0.39, "dimensions_of_bonding": 3, "is_polar": false, "nearest_neighbours_Å": {"Ta–Ru": 2.74, "Hf–Ru": 2.78}, "neighbours": {"Hf1": "8 Ru (4 at 2.78 and 4 at 2.81 Å), 1 Ta at 3.19 Å and 5 Hf (4 at 3.21 and 1 at 3.23 Å)", "Hf2": "8 Ru (4 at 2.79 and 4 at 2.80 Å) and 6 Hf (4 at 3.21 and 2 at 3.23 Å)", "Ta": "8 Ru at 2.74 Å, 2 Hf at 3.19 Å and 4 Ta at 3.21 Å", "Ru1": "8 Hf at 2.79 Å and 6 Ru (4 at 3.21 and 2 at 3.25 Å)", "Ru2": "4 Ta at 2.74 Å, 4 Hf at 2.81 Å and 6 Ru (1 at 3.07, 4 at 3.21 and 1 at 3.25 Å)", "Ru3": "8 Hf (4 at 2.78 and 4 at 2.80 Å) and 6 Ru (4 at 3.21 and 2 at 3.25 Å)"}, "lowest_mixture_of_other_formulas": [{"formula": "HfRu", "space_group": "Pm-3m", "share_of_atoms": 0.8, "formation_energy_eV_per_atom": -0.864, "structure_is_from": "the Materials Project"}, {"formula": "TaRu", "space_group": "P2/m", "share_of_atoms": 0.2, "formation_energy_eV_per_atom": -0.429, "structure_is_from": "our own calculations"}], "energy_above_that_mixture_meV_per_atom": 17}, "notes_on_the_results": {"notes": ["The relaxed crystal is itself among the listed phases, one from Alexandria.", "No lower state came from starting with parallel or opposed spins."]}, "run_times": {"relaxation_and_ground_state": ["The learned potential PET-MAD, first guess at the structure, which DFT may not use (10 atoms): 17 s on 4 vCPUs (AMD EPYC).", "Our DFT code, r²SCAN single point, 9 runs: from 7 s (10 atoms, 256 k-points, light settings) to 45 s (20 atoms, 128 k-points, spin-polarised, light settings) on 4 vCPUs, summing to 4.2 min.", "Our DFT code, r²SCAN single point, 2 runs (20 atoms, 128 k-points, spin-polarised, light settings): 17 to 33 s each on 16 vCPUs (AMD EPYC).", "Our DFT code, r²SCAN relaxation (10 atoms, 256 k-points, 5 steps): 23 s on 4 vCPUs (Intel Xeon Platinum 8488C).", "Our DFT code, r²SCAN single point with band energies (10 atoms, 288 k-points, bands at 145 k-points): 22 s on 4 vCPUs (Intel Xeon 6975P-C).", "Our DFT code, r²SCAN single point with density of states (10 atoms, 162 k-points, 1,296-point k-mesh for the density of states): 16 s on 4 vCPUs (AMD EPYC 9R45).", "Our DFT code, r²SCAN+SOC single point with density of states (10 atoms, 162 k-points, 1,296-point k-mesh for the density of states): 70 s on 4 vCPUs (Intel Xeon 6975P-C).", "Together these used 40 vCPU-minutes."]}}